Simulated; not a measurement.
{"formula": "Na2AgMgF6", "space_group": "P2_1/c", "property": "orbital make-up of the electronic states", "method": {"name": "r²SCAN, with Löwdin's projections of the states", "program": "our DFT code", "known_error": "In our tests on 61 crystals, our DFT code and VASP agreed within 0.05 eV on a centre and 1 point on a share nine times in ten, but another choice of orbitals often changes a share by 10 to 60% of itself, and typically moves a centre by 0.1 eV, or by 0.3 for an early metal's d and 0.7 for a metal's p."}, "notes": ["Our DFT code projects the states on free atoms' orbitals, made orthogonal by Löwdin's method, and our own script averages over energy, so counts and shares are approximate.", "A shell's centre is the mean energy of the middle 80% of its filled states, over all its element's atoms, and its marks are the means around their 10% and 90% points. Its count includes its share of the bonds, so a formally empty shell has one too.", "What a shell has below the lowest energy that is counted, as in the 2s bands of N, O and F, is left out, so its count can be short.", "Energies are from the valence-band top, and states are counted down to −12 eV. A shell may have gaps between its marks, so its centre is a mean and needn't be a level. Weight in a distant band can pull a mark far out, and the centre too.", "The shares of the highest filled and the lowest empty state are means over any states that are degenerate with them. Those within 0.3 eV can differ, since a flatter band nearby can outweigh that state.", "The rest of the states lies in shells that aren't named, such as most elements' outer s, or in no orbital, as between the atoms. Most metals' empty p shells aren't projected on, so their neighbours' counts and shares take in part of that weight.", "The remaining notes are on the crystal's structure and ground state.", "r²SCAN can choose the wrong magnetic order, or give one to a crystal that really has none."], "caution": "The crystal's structure or ground state is in some doubt; see the notes after the results.", "values": {"filled_shells": {"Ag 4d": {"electrons_per_atom": 9.3, "centre_eV": -2.23, "lower_mark_eV": -4.6, "upper_mark_eV": -0.3}, "F 2p": {"electrons_per_atom": 5.8, "centre_eV": -2.55, "lower_mark_eV": -4.3, "upper_mark_eV": -1.1}}, "shares_within_0.3_eV_of_the_valence_band_top_percent": {"Ag 4d": 49, "F 2p": 49, "the rest": 2}, "shares_within_0.3_eV_of_the_conduction_band_bottom_percent": {"Ag 4d": 60, "F 2p": 37, "the rest": 3}, "shares_of_the_highest_filled_state_percent": {"Ag 4d": 54, "F 2p": 44, "the rest": 2}, "shares_of_the_lowest_empty_state_percent": {"Ag 4d": 60, "F 2p": 37, "the rest": 3}}, "structure": {"cell": {"a": 5.32, "b": 5.599, "c": 9.914, "beta": 122.31}, "sites": [["Na", "4e", 0.2239, 0.0607, 0.7441], ["Ag", "2a", 0, 0, 0], ["Mg", "2d", 0.5, 0, 0.5], ["F", "4e", 0.1409, 0.1935, 0.4406], ["F", "4e", 0.2304, 0.7102, 0.4191], ["F", "4e", 0.4128, 0.0645, 0.2861]], "relaxed_in": "r²SCAN", "starting_structure": "a calculated one from the Alexandria database"}, "ground_state": {"method": "r²SCAN", "program": "our DFT code", "energy_above_hull_meV_per_atom": 30, "magnetic_order": "antiferromagnetic"}, "notes_on_the_results": {"notes": ["The remaining notes are on the crystal's structure and ground state.", "Without a U, the gap in r²SCAN of a compound with moments on an open d shell can be several times too narrow."]}, "run_times": {"this_property": ["Our DFT code, r²SCAN single point with density of states (40 atoms, 45 k-points, 385-point k-mesh for the density of states, spin-polarised): 3.8 min on 16 vCPUs (Intel Xeon)."]}}